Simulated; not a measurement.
{"formula": "Ba2ZrS4", "space_group": "P2_1/m", "property": "vacancy", "of": {"defect": "Zr vacancy", "charge": 0}, "method": {"name": "r²SCAN+rVV10 supercell, relaxed in a fixed cell", "program": "dft", "known_error": "In 25 pure metals the vacancy's energy was 0.3 eV from the measured one on average and up to 1.1 eV off, and five vacancies other than O's in compounds with a gap were 0.2 to 1.1 eV too low; no alloy or metallic compound was checked, and of magnetic compounds only two oxides, whose O vacancies were 0.3 and 0.9 eV too high."}, "notes": ["It is in a supercell of 84 atoms that repeats every 13.9 Å.", "In the compound the chemical potential of Zr is at most its element's, and wherever it is lower, the vacancy costs less by as much.", "Only the neutral defect was calculated, though in a crystal with a gap a charged one may cost less.", "The remaining notes are on the crystal's structure and ground state.", "The gap in r²SCAN+rVV10 is typically 20 to 30% too narrow, by our tests."], "caution": "Some of these results are doubtful; see the notes after them.", "values": {"formation_energy_with_its_atom_put_in_its_element_eV": 6.44, "element_as": "ω-Zr (space group P6/mmm, lower in r²SCAN+rVV10 than its usual form)", "change_of_net_moment_muB": 0.0}, "structure": {"cell": {"a": 7.215, "b": 6.944, "c": 8.867, "beta": 109.06}, "sites": [["Ba", "2e", 0.2089, 0.25, 0.0497], ["Ba", "2e", 0.2771, 0.25, 0.5673], ["Zr", "2e", 0.768, 0.25, 0.2009], ["S", "2e", 0.5689, 0.25, 0.3711], ["S", "2e", 0.5895, 0.25, 0.9209], ["S", "4f", 0.0025, 0.0086, 0.7361]], "relaxed_in": "r²SCAN+rVV10", "starting_structure": "a calculated one from the Alexandria database"}, "ground_state": {"method": "r²SCAN+rVV10", "program": "dft", "energy_above_hull_meV_per_atom": 100, "magnetic_order": "none"}, "notes_on_the_results": {"notes": ["With no atom moved, it would take 11.03 eV in a run without spin, and perhaps far less with spin.", "Relaxing moves the nearest atoms: 4 S by between 1.50 Å inwards and 0.23 Å outwards. That counts only the distance from the site, and the whole move is up to 1.96 Å. The distances that shorten by 0.4 Å or more, to under 3.6 Å, are 1 Ba–S from 4.24 to 3.13 Å, 2 Ba–S from 3.63 to 3.17 Å, 2 S–S from 3.91 to 2.08 Å and 1 S–S from 4.04 to 3.52 Å.", "The crystal's gap in r²SCAN+rVV10 is 2.73 eV, and the vacancy leaves 4.0 electrons in it, about 0.5 eV above the valence band. Further filled levels lie up to about 0.2 eV above the valence band.", "The vacancy is set against the supercell relaxed without it, which lies 0.02 eV under the undistorted crystal. A learned potential (PET-OMat) gave DFT its first guess. It also pushed the atoms around this vacancy to look for other minima, and the lowest that it reached in that way led DFT to a higher form. Nine further starting structures for DFT had a new bond or two between the vacancy's anions, or one anion moved into the empty site. One of the second kind gave the lowest form. Its lead over the other forms may include the crystal's own gain. Also relaxed: the same site from a pushed guess, 0.16 eV higher (its largest move is S's 1.96 Å, its shortest new contact is S–S at 2.07 Å and its highest filled level lies about 0.6 eV above the valence band); the same site from a starting structure with an anion in the empty site, 0.23 eV higher (its largest move is S's 1.96 Å, its shortest new contact is S–S at 2.08 Å and its highest filled level lies about 0.6 eV above the valence band); the same site from a starting structure with bonded anions, 0.30 eV higher (its largest move is S's 1.86 Å, its shortest new contact is S–S at 2.07 Å and its highest filled level lies about 0.6 eV above the valence band); the same site from a starting structure with bonded anions, 0.60 eV higher; the same site from a starting structure with bonded anions, 0.81 eV higher; the same site from its first guess, 1.69 eV higher.", "The remaining notes are on the crystal's structure and ground state.", "The crystal lies 100 meV per atom above another structure of this formula, one from the Materials Project in space group I4/mmm."]}, "run_times": {"this_property": ["The learned potential PET-OMat, relaxations of a supercell with a vacancy (83 atoms, 1 defect position): 2.1 min on 16 vCPUs (AMD EPYC).", "r²SCAN+rVV10 relaxation in a fixed cell, 16 runs (4 k-points): from 28 s (83 atoms, 6 steps) to 4.4 min (83 atoms, spin-polarised, 12 steps) on 16 vCPUs, summing to 20 min.", "r²SCAN+rVV10 single point, 27 runs: from 25 s to 2.7 min (both of those: 83 atoms, 4 k-points, spin-polarised) on 16 vCPUs, summing to 26 min.", "r²SCAN+rVV10 single point, 2 runs (14 atoms): 13 s (24 k-points) and 20 s (48 k-points) on 4 vCPUs (Intel Xeon).", "Together these used 13 vCPU-hours.", "Its runs, timed or not, include those on the perfect crystal, but not any shared ones behind its element's energy."]}}